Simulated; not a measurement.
{"formula": "Ta3Ge", "space_group": "P4_2/n", "property": "Bader charges", "method": {"name": "r²SCAN, with Bader's analysis of the density", "program": "our DFT code", "known_error": "In our tests on over 100 crystals, our DFT code's and VASP's mean charges of an element differed by 0.01 e in the median, and by about 0.3 e at most, in perchlorates, where our DFT code's match a calculation with all the electrons."}, "notes": ["Sites are numbered by element in the order of the structure's list, and are given only where an element's atoms differ by 0.05 e or more.", "A Bader charge is not an oxidation state: in a salt it's usually smaller, and in an alloy it also counts how the atoms share the space.", "Our own script averages the atoms' charges, and gives any maximum of the density on a bond between two like atoms of a non-metal or metalloid to those atoms.", "Electrons between the atoms, as in an electride, count as an atom's unless the density has a maximum there.", "The values leave out spin–orbit coupling."], "caution": "The crystal's structure or ground state is in some doubt; see the notes after the results.", "values": {"mean_charges_e": {"Ta": 0.5, "Ge": -1.51}, "charges_of_unlike_sites_e": {"Ta1": 0.42, "Ta2": 0.61, "Ta3": 0.48}, "mean_basin_volumes_Å3": {"Ta": 16.9, "Ge": 18.2}}, "structure": {"origin_choice": 2, "cell": {"a": 10.254, "c": 5.249}, "sites": [["Ta", "8g", 0.0375, 0.562, 0.2349], ["Ta", "8g", 0.1007, 0.2323, 0.03], ["Ta", "8g", 0.151, 0.6647, 0.7169], ["Ge", "8g", 0.0463, 0.2213, 0.5336]], "relaxed_in": "r²SCAN", "starting_structure": "a calculated one from the Materials Project"}, "ground_state": {"method": "r²SCAN", "program": "our DFT code", "energy_above_hull_meV_per_atom": 0, "magnetic_order": "none"}, "notes_on_the_results": {"notes": ["The remaining notes are on the crystal's structure and ground state.", "Only estimates put some other structures of this formula higher, so one may still be lower. They rest partly on a stored DFT result in our DFT code's r²SCAN+rVV10, shifted by a fit to the scale of our DFT code's r²SCAN, and partly on a structure that a learned potential relaxed, and DFT didn't."]}, "run_times": {"this_property": ["Our DFT code, r²SCAN single point with Bader charges (32 atoms, 160 k-points): 63 s on 16 vCPUs (AMD EPYC)."]}}